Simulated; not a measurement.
{"formula": "Sr2Pd4AuGa3", "space_group": "P-4m2", "property": "electric field gradients and quadrupole couplings", "method": {"name": "r²SCAN", "program": "our DFT code", "known_error": "These runs use's own PAW data, which differ from the ground state's."}, "notes": ["The gradients are for atoms at rest. Vzz is the tensor's principal value of largest size. A coupling is the size of eQVzz/h, for the isotope's tabulated quadrupole moment Q (Stone, IAEA, INDC(NDS)-0833, 2021). A site's number counts its element's sites in the structure's order.", "Spin–orbit coupling is left out, which can move the gradients at and beside Au. In our tests it moved some heavy elements' by next to nothing, and Bi's in Bi₂Se₃ by over half."], "values": {"sites": {"Sr": {"Vzz_1e21_V_per_m2": 1.2, "asymmetry": 0.51, "isotope": "87Sr", "quadrupole_coupling_size_MHz": 8.82, "highest_NQR_line_MHz": 1.44}, "Pd1": {"Vzz_1e21_V_per_m2": 6.68, "asymmetry": 0.0, "isotope": "105Pd", "quadrupole_coupling_size_MHz": 107, "highest_NQR_line_MHz": 32.0}, "Pd2": {"Vzz_1e21_V_per_m2": 7.19, "asymmetry": 0.0, "isotope": "105Pd", "quadrupole_coupling_size_MHz": 115, "highest_NQR_line_MHz": 34.4}, "Pd3": {"Vzz_1e21_V_per_m2": 4.94, "asymmetry": 0.43, "isotope": "105Pd", "quadrupole_coupling_size_MHz": 78.9, "highest_NQR_line_MHz": 22.9}, "Au": {"Vzz_1e21_V_per_m2": 6.17, "asymmetry": 0.0, "Vzz_axis": "along c", "isotope": "197Au", "quadrupole_coupling_size_MHz": 81.6, "highest_NQR_line_MHz": 40.8}, "Ga1": {"Vzz_1e21_V_per_m2": -2.53, "asymmetry": 0.0, "isotope": "69Ga", "quadrupole_coupling_size_MHz": 10.4, "highest_NQR_line_MHz": 5.22}, "Ga2": {"Vzz_1e21_V_per_m2": -4.63, "asymmetry": 0.09, "isotope": "69Ga", "quadrupole_coupling_size_MHz": 19.2, "highest_NQR_line_MHz": 9.59}}}, "structure": {"cell": {"a": 4.417, "c": 10.388}, "sites": [["Sr", "2g", 0, 0.5, 0.2516], ["Pd", "1a", 0, 0, 0], ["Pd", "1b", 0.5, 0.5, 0], ["Pd", "2g", 0, 0.5, 0.6458], ["Au", "1c", 0.5, 0.5, 0.5], ["Ga", "1d", 0, 0, 0.5], ["Ga", "2g", 0, 0.5, 0.8831]], "relaxed_in": "r²SCAN", "starting_structure": "a calculated one from the Alexandria database"}, "ground_state": {"method": "r²SCAN", "program": "our DFT code", "energy_above_hull_meV_per_atom": 99, "magnetic_order": "none"}, "notes_on_the_results": {"notes": ["By Löwdin's projections in our DFT code, Au's d orbitals hold 9.69 electrons, and dxy + dx²−y² − (dxz + dyz)/2 − dz² is −0.02, with z along the axis of Vzz. These counts move charge from anions to cations, so they compare only between sites with like neighbours, and to about 0.03 electron. A positive imbalance makes Vzz more positive, but uneven p orbitals, which aren't counted, often outweigh it.", "The gradient at Pd1, Pd2 and Pd3 is what is left of large parts that cancel. In our repeats of gradients over 0.3 × 10²¹ V/m² that passed our other checks, our DFT code's and VASP's sizes differed by over a quarter at 3 of 36 sites of Pd.", "The gradient at Au is less sure than the known error says. Those of linear gold(I) were 11 to 38% too small, and those of square-planar gold(III) up to 1.9 mm/s off, most of all where the measured one is near zero.", "At Sr, Pd1, Pd2, Pd3, Ga1 and Ga2, a coarser mesh of k-points may change the gradient by up to a quarter, or by 0.04 × 10²¹ V/m² where it is small."]}, "run_times": {"this_property": ["Our DFT code, r²SCAN single point with electric field gradients (10 atoms, 1,960 k-points): 2.0 min on 4 vCPUs (Intel Xeon).", "Our DFT code, r²SCAN single point with electric field gradients on a coarser k-mesh as a check (10 atoms, 968 k-points): 72 s on 4 vCPUs (Intel Xeon).", "Our DFT code, r²SCAN single point (10 atoms, 432 k-points): 62 s on 4 vCPUs (Intel Xeon).", "Together these used 17 vCPU-minutes."]}}